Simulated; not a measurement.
{"reaction": "Ir(allyl)(C2H4)2 + H2 → IrH(C2H4)2 + propene", "what": "Exchange of allyl in (allyl)bis(ethylene)iridium with H2, in the gas", "ligands": {"allyl": "allyl", "C2H4": "ethylene"}, "about": "Each species is calculated as one uncharged molecule in vacuum, in its lowest form found, whatever its form in a real solid, liquid or vapour. Molecules are chosen to fill series, and some have never been made.", "series": ["Exchange of X in Ir(C2H4)2X with H2, in the gas"], "method": {"program": "The DFT code, in Gaussian basis sets, with all electrons and scalar relativity (X2C).", "structures": "Shapes, conformers and spins were searched with the learned potential OrbMol-v2. The lowest few of each spin were then relaxed in PBE0-D3(BJ), which also gave the harmonic vibrations. That used x2c-TZVPPall on C and H, and the energies' basis on other atoms.", "energies": "Single points on those structures, each with a search for lower electronic states, in x2c-TZVPPall (quadruple zeta from K on) with added diffuse functions, and with no counterpoise correction. Open shells are unrestricted, and so is a singlet where that lowers it. Each species has the spin that is lowest in ωB97M-V, which is the main method. ωB97M(2) is a double hybrid. Its second-order term can fail badly for a partly filled d shell, above all in the first row.", "CCSD(T)": "On restricted Hartree–Fock orbitals, in x2c-TZVPPall, plus MP2's change on going to x2c-QZVPPall with added diffuse functions. Hf to Hg instead have cc-pwCVTZ-PP and cc-pwCVQZ-PP, with core potentials. The valence is correlated, with any shells just under it, and the rest is frozen. It isn't extrapolated to a complete basis.", "thermal_terms": "An ideal gas at 1 bar, of rigid rotors with PBE0-D3(BJ)'s unscaled harmonic vibrations. The entropy of modes under about 100 cm⁻¹ is damped by Grimme's formula. Only one conformer counts, so entropies and free energies of floppy molecules are rough. All the methods share these terms, and the spin–orbit shift.", "charges_and_bond_orders": "Intrinsic charges and spin populations come from the DFT code's own form of intrinsic atomic orbitals, and bond orders are Wiberg–Mayer indices in similar orbitals.", "spin_orbit_coupling": "Its shift is that of self-consistent two-component PBE0, in a triple-zeta basis with spin–orbit core potentials on heavy atoms. A light degenerate radical has its first-order lowering instead, and a free F, Cl or Br atom has its hydride's shift plus that lowering (an atom's from the DFT code's built-in PBE atom)."}, "check_against_measurements": "This reaction counts as unchecked, as the check had too few cases like it. On 30 measured exchange enthalpies (nearly all the mean, per ligand, of replacing all of a centre's halides, methyls or hydrides with HF or water), ωB97M-V is off by a mean of 5 kJ/mol (11%), and passes the marks that were set beforehand.", "check_of_the_search": "Of 139 random reactions that were searched again, with 2.5 times the effort and other random starts, 0 of 263 species and 2 of 32 saddles came out over 4 kJ/mol lower. The largest fall in a barrier was 41 kJ/mol (13%). The reaction enthalpies moved by a mean of 0.1 kJ/mol (0.04%). That leaves out 1 whose repeat hadn't ended.", "products_less_reactants": {"enthalpy_at_298_K_kJ_per_mol": {"ωB97M-V": 77.8, "PBE0-D3(BJ)": 77.0, "r²SCAN-D4": 79.5, "ωB97M(2)": 98.6, "CCSD(T)": 84.5}, "agreement": "The 5 values agree on its sign. They span 22 kJ/mol, or 28% of ωB97M-V's.", "its_parts_kJ_per_mol": {"ωB97M-V electronic energy": 67.9, "spin–orbit shift": -0.6, "PBE0-D3(BJ) zero-point energy": 12.4, "heating to 298 K": -1.8}, "PBE0-D3(BJ)_entropy_at_298_K_J_per_mol_K": 83, "ωB97M-V_Gibbs_energy_at_1_bar_kJ_per_mol": {"298 K": 53, "500 K": 37, "700 K": 23}, "D3(BJ)_dispersion's_part_of_PBE0's_value_kJ_per_mol": 17.1}, "barrier": {"path": "One step, in the reactant's spin, in which one molecule of the co-reactant binds to the centre, and passes a hydrogen to the leaving ligand's donor atom. No other mechanism was searched, and one may be faster. Oxidative addition followed by reductive elimination, a common path on a centre with d electrons to spare, wasn't searched.", "no_result": "In 48 tries the learned potential OrbMol-v2 found no saddle point that joins these reactants and products. That doesn't show that there is none."}, "species": [{"species": "Ir(allyl)(C2H4)2", "name": "(allyl)bis(ethylene)iridium", "formula": "C7H13Ir", "spin": "singlet", "spins_tried": ["singlet", "triplet"], "starts_relaxed": {"by the learned potential": 38, "by DFT, until clearly higher": 2}, "in_PBE0-D3(BJ)": {"bonds_to_the_centre": [{"ligand": "allyl", "count": 1, "binds": "by 3 of its 3 possible donor atoms", "distances_Å": {"Ir–C": [2.137, 2.154, 2.154]}, "sum_of_those_bonds'_orders": 1.36, "ligand's_intrinsic_charge_e": -0.25}, {"ligand": "C2H4", "count": 1, "binds": "by 2 of its 2 possible donor atoms", "distances_Å": {"Ir–C": [2.117, 2.123]}, "sum_of_those_bonds'_orders": 1.05, "ligand's_intrinsic_charge_e": -0.25}, {"ligand": "C2H4", "count": 1, "binds": "by 2 of its 2 possible donor atoms", "distances_Å": {"Ir–C": [2.117, 2.157]}, "sum_of_those_bonds'_orders": 1.12, "ligand's_intrinsic_charge_e": -0.15}], "angles_degrees": {"C2H4–Ir–C2H4": [105], "C2H4–Ir–allyl": [117, 137]}, "centre's_charge_e": {"intrinsic": 0.65, "Bader": 0.48}, "dipole_moment_D": 0.58, "highest_filled_level_eV": -5.81, "orbital_gap_eV": 4.98, "zero_point_energy_kJ_per_mol": 473.8, "entropy_at_298_K_J_per_mol_K": 405, "strongest_harmonic_infrared_bands_[cm⁻¹,km/mol]": [[404, 19], [1240, 50], [3119, 36], [3129, 28], [3220, 18]], "atoms_Å": "Ir 0.000 0.000 0.000; C 0.067 1.196 1.790; C -0.388 1.978 0.708; C -1.549 1.496 0.054; H -0.647 0.741 2.470; H 1.029 1.432 2.230; H 0.225 2.763 0.279; H -1.879 1.966 -0.863; H -2.345 1.066 0.658; C -1.099 -0.695 -1.678; C 0.015 -1.530 -1.463; H -1.102 0.034 -2.480; H -2.085 -1.032 -1.374; H 0.882 -1.468 -2.113; H -0.144 -2.503 -1.011; C 1.581 -1.169 0.886; C 2.111 -0.125 0.104; H 1.573 -1.079 1.966; H 1.610 -2.187 0.521; H 2.524 0.756 0.585; H 2.533 -0.331 -0.873"}}, {"species": "H2", "name": "hydrogen", "formula": "H2", "smiles": "[H][H]", "spin": "singlet"}, {"species": "IrH(C2H4)2", "name": "bis(ethylene)hydridoiridium", "formula": "C4H9Ir", "spin": "singlet", "spins_tried": ["singlet", "triplet"], "starts_relaxed": {"by the learned potential": 38, "by DFT, until clearly higher": 3}, "in_PBE0-D3(BJ)": {"bonds_to_the_centre": [{"ligand": "H", "count": 1, "distances_Å": {"Ir–H": 1.525}, "bond_order": 0.92, "relaxed_force_constant_N_per_m": 357, "ligand's_intrinsic_charge_e": 0.02}, {"ligand": "C2H4", "count": 2, "binds": "by 2 of its 2 possible donor atoms", "distances_Å": {"Ir–C": [2.09, 2.13]}, "sum_of_those_bonds'_orders": 1.16, "ligand's_intrinsic_charge_e": -0.19}], "angles_degrees": {"C2H4–Ir–C2H4": [175], "C2H4–Ir–H": [93]}, "centre's_charge_e": {"intrinsic": 0.35, "Bader": 0.31}, "dipole_moment_D": 0.83, "highest_filled_level_eV": -5.64, "orbital_gap_eV": 4.05, "zero_point_energy_kJ_per_mol": 303.2, "entropy_at_298_K_J_per_mol_K": 354, "strongest_harmonic_infrared_bands_[cm⁻¹,km/mol]": [[432, 24], [983, 20], [1254, 62], [1532, 15], [3092, 16]], "atoms_Å": "Ir 0.000 0.000 0.000; H -0.621 1.202 -0.704; C 0.423 -1.398 -1.496; C 0.909 -0.153 -1.920; H 1.107 -2.124 -1.054; H -0.478 -1.828 -1.918; H 0.383 0.406 -2.683; H 1.962 0.092 -1.824; C 0.052 0.479 2.034; C -1.231 0.777 1.554; H 0.228 -0.456 2.566; H 0.772 1.262 2.249; H -2.056 0.091 1.718; H -1.525 1.806 1.387"}}, {"species": "propene", "name": "propene", "formula": "C3H6", "smiles": "C=CC", "spin": "singlet"}], "run_times": ["search over shapes, conformers and spins, with the learned potential OrbMol-v2, 4 runs (2 to 21 atoms): 10 to 293 s each on 4 vCPUs (AMD EPYC).", "PBE0-D3(BJ) relaxations and vibrations, in the DFT code, 2 runs (14 to 21 atoms): 262 to 351 s each on 8 vCPUs (AMD EPYC).", "single points in four functionals, with PBE0's charges and bond orders, in the DFT code, 2 runs (14 to 21 atoms): 193 to 244 s each on 8 vCPUs (AMD EPYC).", "PBE0-D3(BJ) relaxations and vibrations, in the DFT code, 2 runs (2 to 9 atoms): 3 to 12 s each on 4 vCPUs (AMD EPYC).", "single points in four functionals, with PBE0's charges and bond orders, in the DFT code, 2 runs (2 to 9 atoms): 10 to 27 s each on 4 vCPUs (AMD EPYC).", "PBE0 single points without and with spin–orbit coupling, in the DFT code (21 atoms): 18 s on 8 vCPUs (AMD EPYC).", "CCSD(T) in a triple-zeta basis, and MP2 in a quadruple-zeta one, in the DFT code (21 atoms): 330 s on 32 vCPUs (AMD EPYC).", "PBE0 single points without and with spin–orbit coupling, in the DFT code, 3 runs (2 to 14 atoms): 3 to 14 s each on 4 vCPUs (AMD EPYC).", "CCSD(T) in a triple-zeta basis, and MP2 in a quadruple-zeta one, in the DFT code (2 atoms): 3 s on 4 vCPUs (AMD EPYC).", "CCSD(T) in a triple-zeta basis, and MP2 in a quadruple-zeta one, in the DFT code (14 atoms): 85 s on 16 vCPUs (AMD EPYC).", "CCSD(T) in a triple-zeta basis, and MP2 in a quadruple-zeta one, in the DFT code (9 atoms): 7 s on 8 vCPUs (AMD EPYC).", "search for the saddle point, with the learned potential OrbMol-v2 (23 atoms): 756 s on 4 vCPUs (AMD EPYC)."]}